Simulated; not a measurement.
{"formula": "CrFeRh4Ga2", "space_group": "P4/mmm", "property": "electric field gradients and quadrupole couplings", "method": {"name": "r²SCAN", "program": "dft", "known_error": "In our tests on 74 crystals, none a known magnet or with a U, 83 quadrupole couplings lay typically 10% from the measured ones, but small ones can be far off, and in four salts with nearly degenerate d orbitals Fe's Mössbauer splittings were mostly 1.6 to 3 times too large."}, "notes": ["The gradients are for atoms at rest. Vzz is the tensor's principal value of largest size. A coupling is the size of eQVzz/h, for the isotope's tabulated quadrupole moment Q (Stone, IAEA, INDC(NDS)-0833, 2021). A site's number counts its element's sites in the structure's order.", "The gradients are those of the magnetic state, whose order, uneven filling of the orbitals or slight distortion can give a site a gradient or an asymmetry that the structure's symmetry forbids. Where it makes a site's atoms differ, the largest is given. An NQR line leaves out the hyperfine field of that order, which would split it.", "The remaining notes are on the crystal's structure and ground state.", "r²SCAN can give a metal moments that are too large, or that the real one lacks, and can choose the wrong order."], "caution": "Some of these results are doubtful; see the notes after them.", "structure": {"cell": {"a": 4.258, "c": 5.959}, "sites": [["Cr", "1a", 0, 0, 0], ["Fe", "1d", 0.5, 0.5, 0.5], ["Rh", "4i", 0, 0.5, 0.2528], ["Ga", "1b", 0, 0, 0.5], ["Ga", "1c", 0.5, 0.5, 0]], "relaxed_in": "r²SCAN", "starting_structure": "a calculated one from the Open Quantum Materials Database"}, "values": {"sites": {"Cr": {"Vzz_1e21_V_per_m2": -0.08, "asymmetry": 0.0, "isotope": "53Cr", "quadrupole_coupling_size_MHz": 0.28, "highest_NQR_line_MHz": 0.14}, "Fe": {"Vzz_1e21_V_per_m2": 0.61, "asymmetry": 0.0}, "Rh": {"Vzz_1e21_V_per_m2": 1.19, "asymmetry": 0.23}, "Ga1": {"Vzz_1e21_V_per_m2": -0.22, "asymmetry": 0.0, "Vzz_axis": "along c", "isotope": "69Ga", "quadrupole_coupling_size_MHz": 0.928, "highest_NQR_line_MHz": 0.464}, "Ga2": {"Vzz_1e21_V_per_m2": 0.53, "asymmetry": 0.0, "Vzz_axis": "along c", "isotope": "69Ga", "quadrupole_coupling_size_MHz": 2.2, "highest_NQR_line_MHz": 1.1}}}, "ground_state": {"method": "r²SCAN", "program": "dft", "energy_above_hull_meV_per_atom": 0, "magnetic_order": "ferromagnetic"}, "notes_on_the_results": {"notes": ["By Löwdin's projections, Ga1's p orbital along the axis of Vzz holds 0.82 electrons, and the two across it 0.83 each on average; Ga2's p orbital along the axis of Vzz holds 0.83 electrons, and the two across it 0.82 each on average. These counts move charge from anions to cations, so they compare only between sites with like neighbours, and to about 0.03 electron. In our tests an imbalance of under 0.2 electron followed the gradient poorly.", "At Cr, Fe and Rh, a coarser mesh of k-points may change the gradient by up to a quarter, or by 0.04 × 10²¹ V/m² where it is small."]}, "run_times": {"this_property": ["r²SCAN single point with electric field gradients, 2 runs (8 atoms, spin-polarised): 33 s (1,694 k-points) and 56 s (3,528 k-points) on 16 vCPUs (AMD EPYC).", "r²SCAN single point (8 atoms, 768 k-points, spin-polarised): 73 s on 4 vCPUs (AMD EPYC).", "Together these used 29 vCPU-minutes."]}}